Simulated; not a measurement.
{"formula": "Fe4Ni3Pt4", "space_group": "Immm", "property": "magnetic ground state among collinear orders", "method": {"name": "r²SCAN", "program": "dft", "known_error": "On metals of V to Ni other than oxides and halides in our tests, it told rightly whether a magnet has a net moment or is an antiferromagnet in 82 of 96, made strong magnets' net moments 14% too large on average, and gave moments to 13 of 22 that have no magnetic order. Its competing phases and elements may have used any of our builds. Put on one zero, their energies agreed within 0.13 meV per atom in nine of ten, but about one magnetic run in fifty ended in another state."}, "notes": ["The moments are spins alone, and a site's is that within a sphere whose radius is about 0.4 of its atom's shortest bond.", "A label such as Fe1 counts that element's sites, in the structure's order.", "The values with spin–orbit coupling rest on a further run, with no atom moved and the spins started along c. All the others leave it out.", "Moments that are too large can reverse the polarisation's sign, as they do in iron.", "r²SCAN puts the magnetic metals Cr, Fe and Co too low in energy beside many of their compounds, so one that has been made can seem unstable, most of all where that element is among its competing phases.", "In our tests r²SCAN made most magnetic metals' net moments too large, a few by over half. A weak moment can be several times too large, and even a large one may not be real."], "caution": "Some of these results are doubtful; see the notes after them.", "values": {"magnetic_order": "ferromagnetic", "kind_of_order_is_decided_in_this_method": true, "net_moment_μB_per_formula_unit": 16.03, "magnetisation_T": 1.3, "site_moments_μB": {"Fe1": 3.27, "Fe2": 3.15, "Ni1": 0.83, "Ni2": 0.77, "Pt1": 0.38, "Pt2": 0.39}, "spin_polarisation_at_fermi_level_percent": -56, "with_spin_orbit": {"sizes_of_spin_moments_μB": {"Fe": {"from": 3.15, "to": 3.27}, "Ni": 0.79, "Pt": 0.38}, "net_spin_moment_μB_per_formula_unit": 16.07}, "without_it_on_the_same_k_points": {"sizes_of_spin_moments_μB": {"Fe": {"from": 3.16, "to": 3.29}, "Ni": 0.82, "Pt": 0.39}, "net_spin_moment_μB_per_formula_unit": 16.24}, "list_of_orders": [{"order": "parallel spins", "energy_meV_per_magnetic_atom": 0}, {"order": "parallel spins on Fe1 and Fe2 with Ni1 opposed", "energy_meV_per_magnetic_atom": 9.9}, {"order": "spins opposed in none of the Fe2–Fe2 pairs at 2.64 Å, none of the Fe1–Fe2 pairs at 4.56 Å and all of the Fe1–Fe1 pairs at 5.55 Å", "energy_meV_per_magnetic_atom": 17.9}, {"order": "spins opposed in all of the Fe2–Fe2 pairs at 2.64 Å, none of the Fe1–Fe2 pairs at 4.56 Å and none of the Fe1–Fe1 pairs at 5.55 Å", "energy_meV_per_magnetic_atom": 50}]}, "structure": {"cell": {"a": 2.72, "b": 3.531, "c": 29.827}, "sites": [["Fe", "4i", 0, 0, 0.093], ["Fe", "4i", 0, 0, 0.2738], ["Ni", "2a", 0, 0, 0], ["Ni", "4i", 0, 0, 0.3663], ["Pt", "4i", 0, 0, 0.1811], ["Pt", "4i", 0, 0, 0.4538]], "relaxed_in": "r²SCAN", "starting_structure": "a calculated one from the Alexandria database"}, "ground_state": {"method": "r²SCAN", "program": "dft", "energy_above_hull_meV_per_atom": 67}, "notes_on_the_results": {"notes": ["By their coarse meshes of k-points, the list's energies can be several meV off.", "The polarisation is averaged over about 0.1 eV, and is negative since it favours the minority spin.", "This is the lowest state found from 23 collinear starts. The list's distances and energies, per Fe or Ni atom, are from rougher runs with fewer k-points, on the structure relaxed from parallel spins. With the two compared states relaxed and with the full k-points, the best other state lies 17.2 meV per Fe or Ni atom higher. The list leaves out further states, from +36 up."]}}